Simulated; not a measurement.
{"formula": "SrZnSn", "space_group": "P6_3/mmc", "property": "optical response and colour of a metal", "method": {"name": "r²SCAN", "program": "dft", "known_error": "In our tests on 21 metals, its reflectance near 633 nm missed the measured one by 4 percentage points in the median, but by 19 to 28 in copper, TiN and AuAl₂, and in an earlier test by 38 in VN."}, "notes": ["The spectrum is that of independent particles, without local fields or spin–orbit coupling. The free electrons' damping isn't calculated, but taken as 0.1 eV. The transitions between bands are smeared by 0.1 eV, and their lifetimes, which would smooth peaks and dips, are left out.", "A reflectance is a flat surface's at normal incidence, and the colour is that of its mirror reflection in daylight. They and ε are means over polarisations. The film is free-standing and has that mean ε, and the sunlight is AM1.5G. The sphere is far smaller than the wavelength, and a value for a range is a mean over photon energy. The dip is the lowest clear local minimum from 390 to 750 nm, and its place is only rough."], "caution": "Some of these results are doubtful; see the notes after them.", "structure": {"cell": {"a": 4.605, "c": 9.217}, "sites": [["Sr", "2a", 0, 0, 0], ["Zn", "2c", "1/3", "2/3", 0.25], ["Sn", "2d", "1/3", "2/3", 0.75]], "relaxed_in": "r²SCAN", "starting_structure": "a calculated one from the Materials Project"}, "values": {"unscreened_plasma_energy_of_free_electrons_eV": null, "polarisation_of_plasmon_and_onset": "none, as they are those of the mean ε", "lowest_plasmon_eV": null, "interband_onset_eV": null, "reflectance_percent": {"450 nm": 38, "550 nm": 54, "633 nm": 57, "650 nm": 58}, "permittivity_at_633_nm": {"ε1": 3.3, "ε2": 30}, "dip_in_reflectance": {"wavelength_nm": 440, "reflectance_percent": 36}, "interband_ε2": {"0.5 eV": 3.5, "0.75 eV": 0.18, "1 eV": 0.61, "1.25 eV": 32, "1.5 eV": 21, "2 eV": 29, "3 eV": 12, "5 eV": 6.3}, "colour_CIELAB": {"L*": 78, "a*": -1, "b*": 15, "C*": 15}, "sunlight_absorbed_by_an_opaque_piece_percent": 50, "daylight_through_a_10_nm_film_percent": 24, "width_of_hyperbolic_range_eV": 0.0, "absorption_of_a_small_sphere_in_water_um2_per_um3": {"400 to 700 nm": 16, "700 to 1350 nm": 2.8}, "mean_interband_ε2_from_800_to_2500_nm": 11}, "ground_state": {"method": "r²SCAN", "program": "dft", "energy_above_hull_meV_per_atom": 0, "magnetic_order": "none"}, "notes_on_the_results": {"notes": ["In this method it is a semimetal, whose few free carriers depend on how the Fermi level is smeared. Their plasma energy comes out about 1.3 eV (1.4 across c and 0.8 along c), which is too rough to count as a value, and the plasmon gets none either.", "Up to 8 eV, the mean ε₂ of the transitions between bands has local peaks of 31 at 1.3 eV, 31 at 1.8 eV and 15 at 3.2 eV. It is already over 1 at 0.3 eV, the lowest energy that is looked at, so no onset is given. But it falls under 1 higher up. Counting only energies below 5 eV, it stays there longest from 0.63 eV, and that stretch ends at 1.01 eV.", "At 633 nm, by axis, ε is 6.1 + 39i across c and −2.4 + 11i along c. Depending on the polarisation, it reflects 62% across c and 49% along c, a contrast of 13 points.", "Between 0.5 and 5 eV, a small sphere of it in water absorbs with its most prominent peak at 2.72 eV, where its cross-section for each volume is 24 μm² per μm³ and ε is −1.2 + 11i for the polarisation that absorbs most. By 5 eV that cross-section has risen further, to 81. The sphere's plasmon needs ε₁ near −3.5 and a small ε₂.", "From 3.19 eV to 5.76 eV, ε₁ is negative for one polarisation and positive for another, and that is the widest of several such stretches. But to count as hyperbolic it has to be larger in size than ε₂ in both, and no such range is 0.05 eV wide. Within that stretch it comes nearest at 4.00 eV, where ε is −5.7 + 8.4i across c and 3.5 + 6.8i along c.", "The remaining notes are on the crystal's structure and ground state.", "Learned potentials relaxed some other structures of this formula and put them higher, and DFT didn't calculate them, so one may still be lower."]}, "run_times": {"this_property": ["r²SCAN single point with independent-particle optics (6 atoms, 500 k-points, 57 empty bands): 7.8 min on 4 vCPUs (AMD EPYC)."]}}